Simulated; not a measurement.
{"material": "amorphous Zr₇₃La₂₇ oxide", "family": "amorphous high-κ oxides", "design": {"base": "Zr", "second": "La", "second_percent": 27, "third": null, "third_percent": 0, "fourth": null, "fourth_percent": 0, "nitrogen": 0}, "nominal_atomic_percent": {"La": 9.42, "O": 65.1, "Zr": 25.48}, "method": "One cell of this glass, which learned potentials quenched from the melt and DFT then relaxed. One cell's values scatter about the glass's. Springs kept the hot anions from pairing. So fast a quench leaves more disorder than a real glass has, and the composition may really crystallise or unmix. VASP then calculated the cells in r²SCAN+rVV10 at one k-point, without spin. A cell counts as relaxed if no force is over 0.15 eV/Å. A learned potential proposes how the ions follow a strain or a field, and directions in which it slides are pinned. That can leave one cell's modulus a fifth too high. The moduli are Voigt's averages, an upper bound. Neighbours are counted within 1.32 times the cation's usual distance to its three nearest anions, and their means are over the cations. The mean bond length averages each kind of bond's median. The formation energy is from the elements' crystals and molecules, whose runs had their own cutoff and k-meshes, with no correction. The electrons' responses are plain r²SCAN's. The spectrum is of independent electrons on a finer mesh, with the empty bands raised by HSE06's shift. Tauc's line is fitted where α is 30,000 to 200,000 per cm, and no gap is given where it ends well below the cells' lowest transitions. The index is at 633 nm, from ε∞ in a finite field, with that spectrum's dispersion.", "check_against_measurements": {"summary": "Against measurements on dense films and bulk glasses of oxides and oxynitrides, this method's mean error, and its root-mean-square error in a change, were: density 1% low and 5% (45 cases); Young's modulus 18% low and 21% (29 cases); index 1% high and 3% (34 cases); dielectric constant κ 3% low and 37% (76 cases); Tauc gap 13% low and 23% (31 cases, and 1 with no value). Over amorphous materials of all sorts, they were 1% high and 2% for 50 bond lengths, and 1% high and 13% for 53 coordination numbers. No formation energy or thermal conductivity was compared.", "properties": {"density": {"bar": "met", "least_change_taken_as_resolved": "12%"}, "Young's modulus": {"bar": "missed, with an error in a change of 21% (23% among films), against a bar of 11% and 64% for predicting no change", "least_change_taken_as_resolved": "26%"}, "refractive index": {"bar": "missed, with an error in a change of 4.1% among films, against a bar of 3.5% and 19% for predicting no change", "least_change_taken_as_resolved": "7%"}, "dielectric constant κ": {"bar": "missed, with an error in a change of 37% (45% among films), against a bar of 15% and 90% for predicting no change", "least_change_taken_as_resolved": "57%"}, "Tauc gap": {"bar": "missed, with an error in a change of 23%, against a bar of 9% and 39% for predicting no change", "least_change_taken_as_resolved": "26%"}, "mean bond length": {"bar": "missed, with an error in a change of 2.7% among films, against a bar of 2% and 22% for predicting no change", "least_change_taken_as_resolved": "4%"}, "mean coordination number": {"bar": "missed, with an error in a change of 13% (15% among films), against a bar of 10% and 69% for predicting no change", "least_change_taken_as_resolved": "17%"}}}, "known_limit": "In the comparison with measurements, five of nine films with much La or Zr had a calculated κ of 1.6 to 1.8 times the measured one, though two of LaLuO₃ had a third too little. So a rise in κ that comes from adding either may not be real.", "atoms_in_the_cell": {"La": 10, "O": 67, "Zr": 26}, "density_g_per_cm3": 5.687, "youngs_modulus_gpa": 118.485, "mean_coordination": 6.583, "mean_bond_length_angstrom": 2.251, "formation_energy_ev_per_atom": -3.694, "static_dielectric_constant": 25.009, "refractive_index": 2.141, "tauc_gap_ev": 5.079, "bulk_modulus_gpa": 103.155, "shear_modulus_gpa": 45.273, "electronic_dielectric_constant": 4.431, "hse06_gap_between_levels_at_gamma_ev": 5.018, "failures": [], "structure_from_the_learned_potential": {"cubic_cell_side_angstrom": 11.245, "positions_angstrom": {"La": [[9.066, 8.935, 10.451], [4.11, 6.174, 1.686], [2.488, 4.309, 9.944], [6.381, 0.3, 9.156], [11.087, 4.409, 7.305], [0.611, 1.069, 4.658], [8.636, 9.167, 6.201], [6.291, 3.816, 7.324], [10.648, 4.076, 0.83], [3.24, 9.545, 7.136]], "O": [[10.357, 2.249, 6.619], [1.643, 2.235, 0.252], [9.019, 0.939, 8.951], [6.181, 9.533, 5.633], [9.75, 11.175, 5.977], [6.526, 6.08, 7.72], [9.386, 6.688, 6.398], [7.097, 10.929, 1.985], [1.392, 5.322, 0.785], [4.22, 10.869, 9.843], [8.53, 5.295, 2.841], [8.168, 4.119, 11.142], [10.022, 6.36, 0.618], [1.336, 8.06, 6.516], [10.279, 8.446, 4.567], [1.945, 10.171, 4.49], [2.643, 7.441, 0.223], [0.555, 3.377, 2.766], [7.279, 2.491, 1.952], [0.126, 8.406, 10.67], [5.473, 5.413, 4.21], [7.928, 8.025, 1.374], [4.345, 9.929, 1.241], [5.259, 7.697, 0.089], [7.146, 1.09, 6.819], [1.829, 6.122, 8.286], [8.031, 8.418, 8.286], [9.639, 1.415, 3.642], [11.244, 6.661, 3.015], [1.807, 3.237, 7.959], [5.166, 2.899, 3.42], [7.659, 7.411, 4.634], [3.803, 2.247, 9.314], [1.56, 8.752, 2.33], [4.55, 2.335, 6.131], [2.565, 2.275, 4.246], [5.577, 1.438, 0.231], [6.76, 2.691, 9.439], [2.241, 6.76, 4.39], [10.532, 9.565, 8.101], [10.408, 6.553, 8.915], [8.633, 4.237, 8.083], [6.964, 9.899, 10.705], [10.789, 3.659, 9.704], [6.224, 5.061, 1.435], [0.439, 0.486, 9.646], [7.022, 0.977, 4.223], [1.172, 0.632, 2.408], [2.178, 10.691, 0.313], [10.602, 4.927, 4.938], [3.924, 3.532, 0.653], [4.174, 7.65, 6.076], [1.549, 0.5, 6.983], [5.017, 5.025, 9.975], [4.557, 0.147, 7.307], [1.901, 4.559, 5.607], [2.124, 9.112, 9.076], [4.545, 11.139, 3.831], [7.659, 6.706, 10.192], [9.929, 10.65, 1.028], [7.655, 3.549, 5.19], [5.265, 7.978, 2.883], [4.534, 8.301, 8.876], [9.813, 1.892, 0.483], [3.636, 1.128, 1.851], [4.229, 4.888, 6.598], [2.971, 4.56, 3.053]], "Zr": [[10.738, 0.368, 7.909], [3.542, 1.079, 10.997], [8.789, 0.879, 1.94], [5.992, 3.492, 11.227], [3.54, 9.045, 10.601], [6.885, 4.105, 3.39], [5.738, 6.848, 9.447], [9.476, 6.514, 4.331], [8.608, 1.671, 5.504], [0.557, 7.98, 8.562], [2.442, 2.764, 2.165], [5.711, 7.572, 4.731], [5.649, 1.104, 2.47], [5.651, 0.236, 5.535], [2.755, 10.515, 2.519], [3.048, 1.792, 7.486], [2.742, 6.271, 6.463], [3.884, 3.801, 4.833], [8.946, 2.89, 9.615], [6.268, 9.166, 1.251], [1.012, 8.372, 4.33], [0.71, 7.296, 0.961], [8.059, 6.09, 0.893], [1.035, 5.067, 3.822], [8.546, 6.418, 8.174], [0.334, 0.448, 0.344]]}}, "structure_relaxed_by_dft": {"cubic_cell_side_angstrom": 11.216, "positions_angstrom": {"La": [[9.064, 8.843, 10.455], [4.051, 6.138, 1.636], [2.364, 4.226, 9.82], [6.435, 0.224, 9.118], [10.998, 4.405, 7.14], [0.616, 1.122, 4.599], [8.544, 9.289, 6.211], [6.245, 3.899, 7.361], [10.648, 4.018, 0.888], [3.261, 9.501, 7.083]], "O": [[10.298, 2.263, 6.615], [1.628, 2.269, 0.256], [9.052, 0.989, 8.92], [6.025, 9.454, 5.582], [9.893, 11.165, 5.882], [6.503, 6.147, 7.632], [9.587, 6.62, 6.468], [7.071, 10.874, 2.002], [1.371, 5.366, 1.288], [4.252, 10.817, 9.825], [8.472, 5.299, 2.883], [8.185, 4.101, 11.136], [10.023, 6.327, 0.651], [1.323, 8.069, 6.487], [10.192, 8.507, 4.639], [1.959, 10.168, 4.486], [2.555, 7.281, 0.069], [0.605, 3.273, 2.838], [7.291, 2.469, 1.925], [0.169, 8.544, 10.71], [5.515, 5.296, 4.368], [7.911, 7.98, 1.385], [4.295, 9.796, 1.257], [5.203, 7.672, 0.064], [7.287, 0.602, 6.731], [1.621, 6.078, 8.211], [7.916, 8.452, 8.256], [9.585, 1.422, 3.615], [11.146, 6.81, 3.057], [1.749, 3.216, 7.854], [5.139, 2.902, 3.334], [7.657, 7.372, 4.831], [3.746, 2.257, 9.229], [1.587, 8.739, 2.318], [4.712, 2.333, 6.081], [2.662, 2.203, 4.277], [5.561, 1.449, 0.203], [6.795, 2.657, 9.386], [2.21, 6.796, 4.353], [10.471, 9.594, 8.07], [10.212, 6.832, 9.124], [8.634, 4.306, 8.098], [6.946, 9.861, 10.706], [10.832, 3.753, 9.729], [6.201, 5.022, 1.442], [0.519, 0.556, 9.6], [6.962, 1.041, 4.201], [1.169, 0.609, 2.365], [2.208, 10.674, 0.28], [10.599, 4.913, 4.796], [3.896, 3.555, 0.602], [4.131, 7.532, 6.09], [1.578, 0.525, 6.926], [5.072, 4.97, 9.86], [4.515, 0.177, 7.267], [1.891, 4.549, 5.472], [2.086, 9.138, 9.017], [4.548, 11.085, 3.758], [7.604, 6.663, 10.173], [9.904, 10.61, 1.011], [7.658, 3.48, 5.257], [5.309, 7.84, 2.893], [4.462, 8.277, 8.838], [9.798, 1.876, 0.441], [3.632, 1.11, 1.798], [4.087, 4.795, 6.721], [3.042, 4.535, 3.075]], "Zr": [[10.777, 0.404, 7.869], [3.531, 1.083, 10.918], [8.758, 0.852, 1.906], [5.976, 3.493, 11.17], [3.472, 9.006, 10.568], [6.901, 4.027, 3.43], [5.706, 6.851, 9.398], [9.459, 6.545, 4.374], [8.597, 1.592, 5.465], [0.518, 8.014, 8.527], [2.49, 2.758, 2.167], [5.697, 7.484, 4.786], [5.637, 1.115, 2.43], [5.612, 0.221, 5.494], [2.772, 10.49, 2.527], [3.071, 1.819, 7.369], [2.639, 6.234, 6.422], [3.893, 3.798, 4.845], [8.973, 2.922, 9.598], [6.235, 9.102, 1.277], [0.956, 8.413, 4.348], [0.679, 7.348, 1.007], [8.036, 6.04, 0.914], [1.053, 5.148, 3.643], [8.521, 6.466, 8.142], [0.351, 0.414, 0.324]]}}, "run_times": ["melt and quench on the learned potential PET-MAD-S 1.6 (with VASP's single points, to correct its pressure), 6 runs (98 to 103 atoms): 4,768 to 8,440 s each on 4 vCPUs (AMD EPYC, Intel Xeon).", "r²SCAN+rVV10 relaxation in VASP, 6 runs (98 to 103 atoms): 435 to 1,956 s each on 16 vCPUs (AMD EPYC, Intel Xeon).", "r²SCAN response to a field in VASP, 4 runs (98 to 103 atoms): 1,866 to 3,493 s each on 16 vCPUs (AMD EPYC, Intel Xeon).", "r²SCAN+rVV10 force constants in VASP, 4 runs (98 to 103 atoms): 763 to 2,408 s each on 16 vCPUs (AMD EPYC, Intel Xeon).", "r²SCAN+rVV10 elastic constants in VASP, 6 runs (98 to 103 atoms): 1,542 to 2,430 s each on 16 vCPUs (AMD EPYC).", "HSE06 levels in VASP, 4 runs (98 to 103 atoms): 338 to 695 s each on 16 vCPUs (AMD EPYC).", "r²SCAN optical spectrum in VASP, 4 runs (98 to 103 atoms): 948 to 1,513 s each on 16 vCPUs (AMD EPYC, Intel Xeon)."]}